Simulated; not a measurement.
{"formula": "InSe", "space_group": "P6_3/mmc", "property": "point defect", "of": {"defect": "In vacancy"}, "method": {"name": "r²SCAN+rVV10 supercell at one k-point, searched from several starting structures in PBEsol, corrected for its size, and set against HSE06's band edges", "program": "VASP 6.6.1, with our DFT code for the band edges and the permittivity, and pydefect 0.10.1 for the correction", "known_error": "This sort of defect wasn't checked systematically, but donors' levels deeper than 0.1 eV were 0.4 eV from measured ones on average, and anion vacancies' 0.6 eV; formation energies were 0.5 eV off for Schottky and Frenkel pairs, nearly all in halides, and a like calculation of neutral oxygen vacancies was 0.8 eV off."}, "notes": ["Charges from +3 to −1 were calculated, in a supercell of 56 atoms whose images lie 10.6 Å apart. There, at one mean-value k-point, away from Γ, VASP relaxed 16 defect structures with PBEsol, and then, with r²SCAN+rVV10, the best at each charge that the defect held. A relaxation stops, often at its first step in the second functional, once it is predicted to gain under 4 meV more in the first or 8 meV in the second, and that gain is counted. One that runs out of steps may have up to 50 meV left. The size correction (after Kumagai and Oba) uses a static permittivity of 7.4 to 10.5 by axis.", "Only the nearest neighbours are listed, so longer bonds may be left out."], "caution": "Some of these results are doubtful; see the notes after them.", "values": {"host_band_gap_eV": 1.2, "stable_charges": [0, -1], "transition_levels": [{"charges": "0/-1", "above_valence_band_eV": 0.04, "below_conduction_band_eV": 1.16, "kind": "shallow acceptor"}], "formation_energy_with_fermi_level_at_valence_band_top_eV": {"+1": 2.96, "0": 2.34, "-1": 2.38}, "formation_energy_with_fermi_level_in_mid_gap_eV": 1.78, "growth_for_these_energies": {"favours_the_defect": "most", "chemical_potentials_from_elements_at_0_K_eV": {"In": -0.58}, "in_equilibrium_with": ["solid In₂Se₃ from the Materials Project"]}, "opposite_growth": {"chemical_potentials_from_elements_at_0_K_eV": {"In": 0.0}, "in_equilibrium_with": ["elemental In"], "adds_to_formation_energy_eV": 0.58}}, "structure": {"cell": {"a": 4.017, "c": 16.931}, "sites": [["In", "4f", "1/3", "2/3", 0.1677], ["Se", "4f", "1/3", "2/3", 0.5928]], "relaxed_in": "r²SCAN+rVV10", "starting_structure": "a calculated one from the Materials Project"}, "ground_state": {"method": "r²SCAN+rVV10", "program": "our DFT code", "energy_above_hull_meV_per_atom": 0, "magnetic_order": "none"}, "notes_on_the_results": {"notes": ["Aligned by the mean electrostatic potential, HSE06's valence-band top lies 0.18 eV below r²SCAN+rVV10's, and its conduction-band bottom 0.17 eV above r²SCAN+rVV10's, whose gap is 0.84 eV with the supercell's settings. Unless it is said below, a deep level stays put while those edges move, so its depth changes by that edge's shift.", "The level (0/−1) is shallow: no deeper state of its hole was found by a search that began in PBEsol, and a hydrogen-like model with a calculated band mass of 0.28 free-electron masses binds it by roughly 0.043 eV. No positive state was found to be stable in the gap (though the crossing (+1/−1) lies only 0.29 eV inside the valence band).", "At a charge of −1, one In atom nearby moves 1.4 Å, to lie between two empty sites, and then has 6 Se at 2.87 to 2.93 Å.", "At a charge of +1 it or the atoms near it can rearrange, but the best such structure that was found misses being stable by 0.62 eV where it comes nearest: one In atom nearby moves 1.0 Å, to lie between two empty sites, and then has 5 Se at 2.69 to 2.85 Å.", "With the Fermi level at the valence-band top, the formation energy is 4.54 eV at a charge of +3 and 3.72 eV at +2. By these runs those charges are never stable, and in a larger cell the defect may not keep them.", "The remaining notes are on the crystal's structure and ground state.", "At its size, the gap in r²SCAN+rVV10 is typically 20 to 40% too narrow, by our tests, and can be under half the real one."]}, "run_times": {"this_property": ["Our DFT code, r²SCAN single point, 2 runs (8 atoms): 5 s (72 k-points) and 9 s (243 k-points) on 4 vCPUs (Intel Xeon 6975P-C).", "Our DFT code, r²SCAN single point with band energies, 3 runs (8 atoms): from 6 s (98 k-points, bands at 4 k-points) to 9 s (128 k-points, bands at 78 k-points) on 4 vCPUs, summing to 23 s.", "Our DFT code, HSE06 single point (8 atoms, 98 k-points): 26 s on 16 vCPUs (AMD EPYC).", "Our DFT code, r²SCAN DFPT Γ-point phonons, permittivity and Born charges with their ground state (8 atoms, 128 k-points, 128-point k-mesh for the density and further k-points of its own for the field's response): 24 s on 16 vCPUs (AMD EPYC).", "pydefect, finite-size charge corrections, 17 runs: 2 to 3 s each on 4 vCPUs, summing to 39 s.", "Its runs, timed or not, include those on the perfect crystal, and any on an element, but not those behind its hull of competing phases."]}}